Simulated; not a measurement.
{"film": "amorphous Ga–Zn oxide (Ga:Zn = 1:5)", "defect": "one added H", "method": "Plane-wave PAW DFT in VASP 6.6.1, with the potentials In_d, Ga_d_GW, Zn, O and H, at 450 eV, in a periodic amorphous cell of about 72 metal atoms, made self-consistent at the one k-point (¼, ¼, ¼). Each run begins with a rough one in PBEsol, which in a charged cell gives a BRMIX warning, as it starts from neutral atoms. Every run is a single point at a structure that r²SCAN relaxed in our DFT code, in a cell that a learned potential had quenched. A defect's structure is a minimum from a search about one site. It needn't be the lowest there, nor its charge the stable one. The cell has one defect for about 100 O, and a uniform background cancels any charge. Its O are matched to the perfect film's by the least movement, which also names any vacant site, and a distance from the defect is from the nearest of that site and its H. r²SCAN and LAK are meta-GGAs, and HSE06 is a screened hybrid. A hyperfine coupling, as ESR or ENDOR sees it, is between the cell's one unpaired electron and a nucleus, with the atoms at rest, scalar relativity and no spin–orbit coupling. It has an isotropic (Fermi contact) part and a dipolar one, and its principal values include both. The core's polarisation is included for O, and left out for the metals. The nuclear g-factors are 5.586 for ¹H, −0.758 for ¹⁷O, 1.231 for ¹¹⁵In, 1.344 for ⁶⁹Ga and 0.350 for ⁶⁷Zn, from PySCF's table. An atom's spin is that within its own sphere, so the atoms' spins add up to less than one, and H's small sphere holds only about 37% of a neutral H atom's. The spread is the share of the atoms over which the spin lies, by the participation ratio of their spins' sizes. The pattern's standard deviation is that in field of all the ESR lines together, resolved splittings included, from the couplings of all the cell's In, Ga and H, taken as those isotopes, over all directions, at a g of 2 and in a much greater field. It isn't one line's width, and where one nucleus gives most of it, ESR may see separate lines. In, Ga and Zn count as bonded to O within 2.65, 2.35 and 2.5 Å, and to H within 2.45, 2.2 and 2.25, and H to O within 1.3.", "film's_making": "The film is modelled by 7 cubic, periodic and stoichiometric cells of 150 atoms, with no surface and no hydrogen of their own. A learned potential cooled each from a melt, at 30 K/ps from 1,900 to 700 K, at no pressure. Most compositions were cooled more slowly, but those like this one then tend to crystallise. 1 more of this film's cells was dropped for beginning to crystallise. r²SCAN relaxed the cells to zero pressure, though a cube keeps a shear stress of about 1 GPa, and aged them: it put a vacancy (neutral, and +2) or a proton at each O, or a hydride beside each metal atom, relaxed, undid that and relaxed again, and kept any form that was over 0.04 eV lower with no O–O or metal–metal bond. A wider search can still find lower ones. A sputtered or ALD film isn't made so, and its structure may differ.", "known_errors": "Such a form is almost never the stable one, and many sites have none. Of about 2,100, 99% lay over the mean of the two neighbouring charges in HSE06, and a neutral H atom by 1.7 to 3.2 eV. In eight small radicals in r²SCAN, each element's largest principal values were on average within 3% of those of PySCF with all electrons. In another, whose spin lies in a p orbital of O, r²SCAN's isotropic part there was 50% too large, and HSE06's 4%. At a Zn with spin in its d shell, the core's term that is left out can exceed the isotropic coupling. In six defects' cells in r²SCAN, four k-points moved the largest isotropic coupling by at most 3%, though in three the gap closed, so a larger cell, which wasn't tried, might not hold the electron so. LAK's and HSE06's values are at r²SCAN's structure, and would differ at their own. No second code has repeated a film.", "lab_check": "Against the largest principal values at ten nuclei, of interstitial Zn in ZnSe, H in CaF₂, muonium in MgO and the radicals ZnH, GaO and InO, HSE06's median miss was 5%, with eight within 30%, which passes our bars of 15% and three quarters. r²SCAN's was 5%, and LAK's 6%. But the only Ga and In among them, in GaO and InO, were 46 and 68% too small in HSE06, 30 and 44% in r²SCAN, and 10 and 12% in LAK. We found no measured coupling of a vacancy, or in a film.", "series": "Hyperfine couplings: added H atoms in amorphous Ga–Zn oxide (Ga:Zn = 1:5)", "cell": {"name": "cell 5, site 116", "atoms_with_no_defect": "Ga12 Zn60 O78", "side_Å": 12.34, "film's_density_g/cm³": 5.27}, "charge": "0", "hydrogen_is": "H on metal", "about_this_form": ["This form is a minimum in r²SCAN, but not in HSE06. Relaxing it in HSE06 in our DFT code led to another structure, with a move of 1.9 Å and a formation energy about 1.6 eV lower, whose highest electron lies in the conduction band. All values here, HSE06's included, are at r²SCAN's structure."], "electrons": "one fewer than O²⁻, OH⁻, H⁻ and H₂ need, as with a neutral H atom or a hole on O", "spin's_spread": {"r²SCAN": 0.072, "LAK": 0.074, "HSE06": 0.049}, "atom_with_the_most_spin_in_its_sphere": {"r²SCAN": "H 150", "LAK": "H 150", "HSE06": "H 150"}, "nuclei,_which_are_any_H_and_the_atoms_with_the_most_spin_or_contact_density": [{"nucleus": "¹H of atom 150", "neighbours_(and_how_many_O_each_metal_has)": "Zn at 1.77 Å (4 O), Zn at 1.83 Å (3 O); nearest O at 2.49 and 2.50 Å", "spin_in_s,_p_and_d": {"r²SCAN": "0.162 0.000 0.000", "LAK": "0.158 0.000 0.000", "HSE06": "0.209 0.000 0.000"}, "isotropic_coupling_MHz": {"HSE06": 796}, "principal_values_MHz": {"HSE06": [794, 796, 799]}}, {"nucleus": "¹⁷O of atom 99", "neighbours_(and_how_many_O_each_metal_has)": "Zn at 1.92 Å (3 O), Zn at 1.94 Å (4 O), Zn at 1.97 Å (4 O), Zn at 2.04 Å (5 O)", "from_the_defect_Å": 2.49, "in_the_perfect_film": "Zn at 1.88 Å (4 O), Zn at 1.91 Å (4 O), Zn at 1.99 Å (4 O), Zn at 2.05 Å (5 O)", "moved_from_there_Å": 0.1, "spin_in_s,_p_and_d": {"r²SCAN": "0.002 0.132 0.000", "LAK": "0.003 0.138 0.000", "HSE06": "0.003 0.154 0.000"}, "isotropic_coupling_MHz": {"HSE06": -10.3}, "principal_values_MHz": {"HSE06": [19.1, 19.6, -69.5]}}, {"nucleus": "¹⁷O of atom 108", "neighbours_(and_how_many_O_each_metal_has)": "Zn at 1.91 Å (4 O), Zn at 1.97 Å (4 O), Zn at 1.99 Å (4 O), Zn at 2.00 Å (4 O)", "from_the_defect_Å": 2.66, "in_the_perfect_film": "Zn at 1.91 Å (4 O), Zn at 1.97 Å (4 O), Zn at 1.99 Å (4 O), Zn at 2.01 Å (4 O)", "moved_from_there_Å": 0.09, "spin_in_s,_p_and_d": {"r²SCAN": "0.002 0.064 0.000", "LAK": "0.002 0.067 0.000", "HSE06": "0.002 0.065 0.000"}, "isotropic_coupling_MHz": {"HSE06": -14.2}, "principal_values_MHz": {"HSE06": [-1.5, -1.7, -39.5]}}, {"nucleus": "⁶⁷Zn of atom 24", "neighbours": "O at 1.94, 1.97, 1.99 and 2.16 Å; H at 1.77 Å; nearest metal Zn at 2.69 Å", "from_the_defect_Å": 1.77, "in_the_perfect_film": "O at 1.88, 1.97, 1.99 and 2.10 Å; nearest metal Zn at 2.76 Å", "moved_from_there_Å": 0.15, "spin_in_s,_p_and_d": {"r²SCAN": "-0.012 -0.003 0.072", "LAK": "-0.012 -0.004 0.077", "HSE06": "-0.014 -0.002 0.067"}, "isotropic_coupling_MHz": {"HSE06": -61.1}, "principal_values_MHz": {"HSE06": [-44.7, -66.2, -72.6]}}, {"nucleus": "⁶⁷Zn of atom 59", "neighbours": "O at 1.89, 1.91 and 1.92 Å; H at 1.83 Å; nearest metal Zn at 2.69 Å", "from_the_defect_Å": 1.83, "in_the_perfect_film": "O at 1.91, 1.91, 1.91 and 2.40 Å; nearest metal Ga at 2.73 Å", "moved_from_there_Å": 0.54, "spin_in_s,_p_and_d": {"r²SCAN": "-0.007 0.009 0.040", "LAK": "-0.007 0.008 0.040", "HSE06": "-0.009 0.011 0.040"}, "isotropic_coupling_MHz": {"HSE06": -43.0}, "principal_values_MHz": {"HSE06": [-28.3, -48.2, -52.6]}}, {"nucleus": "⁶⁷Zn of atom 26", "neighbours": "O at 1.99, 2.04, 2.09, 2.11 and 2.15 Å; nearest metal Zn at 3.01 Å", "from_the_defect_Å": 3.95, "in_the_perfect_film": "O at 1.99, 2.05, 2.08, 2.12 and 2.14 Å; nearest metal Zn at 2.98 Å", "moved_from_there_Å": 0.03, "spin_in_s,_p_and_d": {"r²SCAN": "-0.002 -0.001 0.013", "LAK": "-0.003 -0.001 0.014", "HSE06": "-0.002 -0.001 0.006"}, "isotropic_coupling_MHz": {"HSE06": -8.9}, "principal_values_MHz": {"HSE06": [-7.5, -8.8, -10.2]}}, {"nucleus": "⁶⁷Zn of atom 38", "neighbours": "O at 1.88, 1.95, 1.97 and 2.08 Å; nearest metal Zn at 2.70 Å", "from_the_defect_Å": 4.21, "in_the_perfect_film": "O at 1.91, 1.95, 1.99 and 2.06 Å; nearest metal Zn at 2.68 Å", "moved_from_there_Å": 0.08, "spin_in_s,_p_and_d": {"r²SCAN": "-0.002 0.001 0.009", "LAK": "-0.002 0.000 0.009", "HSE06": "-0.002 0.001 0.007"}, "isotropic_coupling_MHz": {"HSE06": -8.7}, "principal_values_MHz": {"HSE06": [-6.1, -9.8, -10.3]}}], "ESR_pattern's_standard_deviation_mT": {"whole": {"r²SCAN": 11.2, "LAK": 10.8, "HSE06": 14.2}, "without_the_nucleus_that_adds_most": {"r²SCAN": 0.8, "LAK": 0.8, "HSE06": 0.7}}, "run_times": ["r²SCAN single point with spin, and hyperfine couplings, in VASP (151 atoms): 1,257 s on 16 vCPUs (AMD EPYC).", "LAK single point with spin, and hyperfine couplings, in VASP (151 atoms): 1,219 s on 16 vCPUs (AMD EPYC).", "HSE06 single point with spin, and hyperfine couplings, in VASP (151 atoms): 3,466 s on 32 vCPUs (Intel Xeon)."]}